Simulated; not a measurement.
{"formula": "Sr2Mg3Bi4", "space_group": "Cmce", "property": "relaxed structure and formation energy", "method": {"name": "r²SCAN+rVV10", "program": "our DFT code"}, "notes": ["A learned potential took the relaxation's first steps, and DFT finished it. No distortion of lower symmetry was looked for, except any that an order of spins or orbitals brings, so the crystal may be unstable against one.", "The values with spin–orbit coupling rest on a further run, with no atom moved. All the others leave it out. In our tests on six compounds, our DFT code and VASP differed by 0.01 eV per atom on average in the coupling's effect on the formation energy.", "The hull is built from a list of measured and predicted phases of these elements, in the same method. Most of those were relaxed by a learned potential and then loosely by DFT, which in a few left the potential's cell as it was.", "Without spin–orbit coupling, which lowers free atoms of Tl, Pb, Bi and Po, the cohesive energy is too high.", "The states at the Fermi level are averaged over about 0.1 eV.", "A label such as Mg1 counts that element's sites, in the structure's order.", "The formation energy is relative to fcc Sr (ferromagnetic in r²SCAN+rVV10, unlike the real metal; the moments lower that metal by about 8 meV per Sr atom), hcp Mg and rhombohedral Bi.", "Our list of phases has no other structure of this formula, so none was compared."], "values": {"formation_energy_eV_per_atom": -0.686, "energy_above_hull_meV_per_atom": 63, "cohesive_energy_eV_per_atom": 2.85, "band_gap_eV": 0.0, "states_at_fermi_level_per_eV_per_atom": 0.26, "unenhanced_sommerfeld_coefficient_mJ_per_K2_per_mol_of_atoms": 0.61, "density_g_per_cm3": 6.81, "volume_Å3_per_atom": 29.39, "magnetic_order": "none", "formation_energy_with_spin_orbit_eV_per_atom": -0.67, "band_gap_with_spin_orbit_eV": 0.0, "states_at_fermi_level_with_spin_orbit_per_eV_per_atom": 0.29, "dimensions_of_bonding": 3, "is_polar": false, "nearest_neighbours_Å": {"Mg–Bi": 2.9, "Sr–Bi": 3.46}, "neighbours": {"Sr": "8 Bi at 3.46 to 3.65 Å, 7 Mg at 3.70 to 4.25 Å and 1 Sr at 4.26 Å", "Mg1": "6 Bi (4 at 2.93 and 2 at 3.29 Å) and 4 Sr at 4.03 Å", "Mg2": "5 Bi (1 at 2.90, 2 at 2.94 and 2 at 3.29 Å), 2 Mg at 3.42 Å and 4 Sr (2 at 3.70 and 2 at 3.84 Å)", "Bi1": "3 Mg (1 at 2.90 and 2 at 2.93 Å), 2 Bi at 3.42 Å and 4 Sr (2 at 3.60 and 2 at 3.65 Å)", "Bi2": "5 Mg (2 at 2.94 and 3 at 3.29 Å, the nearest two 71° apart) and 4 Sr (1 at 3.46, 1 at 3.59 and 2 at 3.64 Å)"}, "lowest_mixture_of_other_formulas": [{"formula": "SrMg2Bi2", "space_group": "P-3m1", "share_of_atoms": 0.833, "formation_energy_eV_per_atom": -0.753, "structure_is_from": "the Materials Project"}, {"formula": "SrBi2", "space_group": "P2_1/m", "share_of_atoms": 0.167, "formation_energy_eV_per_atom": -0.726, "structure_is_by_analogy": true}], "energy_above_that_mixture_meV_per_atom": 63}, "structure": {"cell": {"a": 6.831, "b": 17.216, "c": 8.996}, "sites": [["Sr", "8f", 0, 0.1161, 0.4175], ["Mg", "4a", 0, 0, 0], ["Mg", "8e", 0.25, 0.2853, 0.25], ["Bi", "8e", 0.25, 0.4539, 0.25], ["Bi", "8f", 0, 0.1888, 0.0588]], "relaxed_in": "r²SCAN+rVV10", "before_relaxation": {"source": "a calculated one from the Alexandria database", "space_group": "Cmce", "cell": {"a": 6.951, "b": 17.399, "c": 9.102}, "sites": [["Sr", "8f", 0, 0.1158, 0.4178], ["Mg", "4a", 0, 0, 0], ["Mg", "8e", 0.25, 0.2843, 0.25], ["Bi", "8e", 0.25, 0.4532, 0.25], ["Bi", "8f", 0, 0.1878, 0.0554]]}}, "notes_on_the_results": {"notes": ["No moments survive from a start with parallel spins.", "Its electrons could fill whole bands, but these overlap the next by at least 1.22 eV."], "on_the_method": {"known_error": "On compounds with a large volume per atom in our tests, it missed measured formation enthalpies by 0.06 eV per atom and volumes by 1.7% on average. Its competing phases and elements may have used any of our builds. Put on one zero, their energies agreed within 0.13 meV per atom in nine of ten, but about one magnetic run in fifty ended in another state."}}, "run_times": {"relaxation_and_ground_state": ["The learned potential PET-MAD, first guess at the structure, which DFT may not use (18 atoms): 9 s on 4 vCPUs (AMD EPYC).", "Our DFT code, r²SCAN+rVV10 single point, 2 runs (18 atoms): 15 s (60 k-points, light settings) and 34 s (24 k-points, spin-polarised) on 4 vCPUs (Intel Xeon).", "Our DFT code, r²SCAN+rVV10 single point, 2 runs (18 atoms): 15 s (60 k-points, spin-polarised, light settings) and 19 s (160 k-points) on 16 vCPUs (Intel Xeon).", "Our DFT code, r²SCAN+rVV10 relaxation (18 atoms, 80 k-points, 5 steps): 11 s on 16 vCPUs (AMD EPYC).", "Our DFT code, r²SCAN+rVV10 single point with band energies (18 atoms, 96 k-points, bands at 83 k-points): 40 s on 16 vCPUs (Intel Xeon).", "Our DFT code, r²SCAN+rVV10 single point with density of states (18 atoms, 48 k-points, 384-point k-mesh for the density of states): 14 s on 16 vCPUs (AMD EPYC).", "Our DFT code, r²SCAN+rVV10+SOC single point with density of states (18 atoms, 48 k-points, 384-point k-mesh for the density of states): 2.1 min on 16 vCPUs (Intel Xeon).", "Together these used 64 vCPU-minutes."]}}